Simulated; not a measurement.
{"formula": "La2C3", "space_group": "I-43d", "property": "phonon-limited electrical resistivity", "method": {"name": "An attempt at harmonic phonons and their coupling to the electrons by linear response in r²SCAN, without spin–orbit coupling", "program": "dft", "known_error": "In our tests, several metals that have been made had an imaginary phonon in PBEsol, and of the 48 that didn't, three had one in r²SCAN."}, "structure": {"cell": {"a": 8.835}, "sites": [["La", "16c", 0.0521, 0.0521, 0.0521], ["C", "24d", 0.3004, 0, 0.25]], "relaxed_in": "r²SCAN", "starting_structure": "a measured one from the Crystallography Open Database"}, "values": {"resistivity_300K_microohm_cm": null}, "ground_state": {"method": "r²SCAN", "program": "dft", "energy_above_hull_meV_per_atom": 14, "magnetic_order": "none"}, "notes_on_the_results": {"notes": ["No value is given. In r²SCAN it has an imaginary harmonic phonon, of 16.4i meV at q = (0.5, 0.5, 0) in the reciprocal axes of the cell that is given. The crystal may distort, or be held by its atoms' own motion, or the functional may be wrong. Over the two modes of that frequency, C has 99% of the atoms' mean square displacement. Of the mean square motion between C and its nearest neighbours (C), nearly all is across the bonds."]}, "run_times": {"this_property": ["r²SCAN single point, 2 runs (20 atoms): 8 s (3×3×3 k-mesh) and 28 s (7×7×7 k-mesh) on 4 vCPUs (AMD EPYC).", "r²SCAN relaxation (20 atoms, 5×5×5 k-mesh, 4 steps): 9 s on 16 vCPUs (AMD EPYC).", "r²SCAN DFPT electron–phonon coupling with its ground state, Boltzmann resistivity and Eliashberg equations, stopped early after an imaginary phonon (20 atoms, 4×4×4 k-mesh, 2×2×2 q-mesh): 73 s on 60 vCPUs (AMD EPYC).", "Together these used 78 vCPU-minutes."]}}